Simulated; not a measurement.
{"formula": "Sc4GeTe3", "space_group": "Cmmm", "property": "band gap", "method": {"name": "HSE06, without phonons or spin–orbit coupling, but for the values that name the coupling", "program": "dft", "known_error": "In our tests HSE06 closed several narrow gaps, of up to 0.3 eV, and an optical one of 0.75 eV. A zero can also be false where the real crystal has a lower symmetry."}, "notes": ["The calculation keeps the crystal's symmetry, so it could miss a gap that needs orbitals or charges to order, or atoms to pair."], "values": {"band_gap_eV": 0.0, "band_gap_with_spin_orbit_eV": 0.0}, "structure": {"cell": {"a": 8.271, "b": 11.621, "c": 4.076}, "sites": [["Sc", "4g", 0.2794, 0, 0], ["Sc", "4j", 0, 0.2689, 0.5], ["Ge", "2c", 0.5, 0, 0.5], ["Te", "2d", 0, 0, 0.5], ["Te", "4e", 0.25, 0.25, 0]], "relaxed_in": "r²SCAN", "starting_structure": "a calculated one from the Alexandria database"}, "ground_state": {"method": "r²SCAN", "program": "dft", "energy_above_hull_meV_per_atom": 15, "band_gap_eV": 0.0, "band_gap_with_spin_orbit_eV": 0.0, "magnetic_order": "none"}, "notes_on_the_results": {"notes": ["When HSE06 is made self-consistent with spin–orbit coupling, there is still no gap."]}, "run_times": {"this_property": ["HSE06 single point with band energies (8 atoms, 105 k-points, bands at 8 k-points): 2.2 min on 16 vCPUs (AMD EPYC).", "r²SCAN+SOC single point with band energies (8 atoms, 128 k-points, with a search for the band edges over many further k-points): 17 s on 16 vCPUs (AMD EPYC).", "HSE06+SOC single point with band energies (8 atoms, 105 k-points, bands at 2 k-points): 5.9 min on 32 vCPUs (AMD EPYC).", "Together these used 3.8 vCPU-hours."]}}